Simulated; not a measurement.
{"material": "Fddd TiSi₂(111) on Ibam Ti₆Ge₅(011)", "family": "joints between two conductors", "design": {"substrate": "Ti6Ge5", "film": "TiSi2", "fit": 1}, "method": "One abrupt interface between two stoichiometric slabs in vacuum, at 0 K, with the film strained to the substrate. Indices are on the axes of each space group's standard setting. Each crystal was relaxed beforehand in r²SCAN+rVV10 in VASP. The learned potential PET-MAD ranked its faces and endings, and with D3 chose the arrangement, and but for magnetic metals and some other magnets set the film's thinning and inner displacements and each slab's far face, which DFT holds as they are. r²SCAN+rVV10 in our DFT code (PAW, 480 eV, dipole correction) relaxed up to 6 Å on each side of the interface, and the same atoms of each slab alone, for up to three pairs of endings. The values are those of the pair with the highest work of separation less the cost of its two cuts, which is the potential's less what the bare slabs gain in DFT.", "check_against_measurements": {"summary": "The works were compared with published values for 30 pairs. The 6 pairs of solid elements, whose values rest on estimated surface energies, were 0.27 J/m² off (root mean square), but the 24 of a metal on a carbide, nitride or boride, mostly measured as liquid drops and then raised by 28% (the median by which the solid metals' calculated surface energies exceed their liquids' measured surface tensions), were 1.3 J/m² too high on average, and their differences hardly beat predicting none (1.15 against 1.26 J/m²). The work functions of 41 faces, nearly all of elements, were 0.31 eV off, and 0.11 eV too low on average. Works between other compounds, and the distance, are unchecked. About a fifth of the library was added after this comparison: most of its magnets, ordered alloys and semimetals, every crystal of over 24 atoms, and those with Pr, Nd or a noble gas.", "properties": {"work of separation": {"bar": "missed, with an error in a change of 1.18 J/m², against a bar of 0.45 and 1.44 for predicting no change", "least_change_taken_as_resolved": "1.45 J/m²"}, "contact potential": {"bar": "missed, with an error in a change of 0.41 eV, against a bar of 0.30 and 0.82 for predicting no change", "least_change_taken_as_resolved": "0.45 eV"}}}, "warnings": ["Nothing tests how far the two crystals would react in time, or whether this interface could be grown. Other faces, endings or oxygen contents can give very different values."], "caution": "Some of these results are doubtful; see the notes after them.", "substrate": {"formula": "Ti6Ge5", "space_group": "Ibam", "lattice_lengths_A": [7.916, 16.842, 5.202], "face": "(011)", "cells_in_the_ending": 1, "outer_planes_before_relaxing": "Ti, Ti₂Ge at 0.4 Å, Ti₂Ge at 1.0 Å, Ti at 1.4 Å", "on_the_relaxed_bare_face": "each element's outermost atom lies at a depth of 0.0 Å for Ge and 0.4 Å for Ti", "bare_work_function_eV": 3.82}, "film": {"formula": "TiSi2", "space_group": "Fddd", "lattice_lengths_A": [4.777, 8.226, 8.508], "face": "(111)", "cells_in_the_ending": 1, "outer_planes_before_relaxing": "Si, Si at 0.9 Å, Ti at 1.3 Å, Ti at 2.2 Å (the cut goes through a plane of Si₂, and leaves it partly filled, with Si)", "on_the_relaxed_bare_face": "each element's outermost atom lies at a depth of 0.0 Å for Si and 0.9 Å for Ti", "note": "The lattice lengths are the unstrained crystal's, and the bare levels the strained film's.", "bare_work_function_eV": 4.58}, "fit": "3 cells of TiSi₂(111) on 1 of Ti₆Ge₅(011), with [2-1-1] along [100], in 69.8 Å² and 127 atoms; the film is strained by +4.5% and −1.0% in the plane and −0.2% along its normal", "values": {"work_of_separation_J_per_m2": 3.28, "shortest_distance_across_A": 2.39, "contact_potential_eV": 0.76}, "standard_errors": {}, "definitions": {"work_of_separation_J_per_m2": "The energy to part the interface into two relaxed slabs, with the film still strained.", "shortest_distance_across_A": "The shortest distance between an atom of the substrate and one of the film.", "contact_potential_eV": "The film's work function less the substrate's, on the bare faces that join."}, "search": ["the learned potential PET-MAD, with D3's dispersion, relaxed 96 placings of 3 pairs of endings, and has a work of separation of 3.67 J/m² for this one", "Ti₆Ge₅ ends, before relaxing and in one cell of its face, in Ti, Ti₂Ge at 0.4 Å, Ti₂Ge at 1.0 Å, Ti at 1.4 Å", "TiSi₂ ends, before relaxing and in one cell of its face, in Si, Si at 0.9 Å, Ti at 1.3 Å, Ti at 2.2 Å (the cut goes through a plane of Si₂, and leaves it partly filled, with Si)"], "other_endings": ["in the same DFT with Ti₆Ge₅ ending in Ge, Ti at 0.3 Å, Ti₂Ge at 0.7 Å, Ti₂Ge at 1.4 Å (the cut goes through a plane of Ge₂, and leaves it partly filled, with Ge), which ranks 0.10 J/m² behind: contact potential +0.27 eV and work of separation 3.02 J/m², with a bare work function of 4.31 eV for Ti₆Ge₅ and Si–Ti nearest across (its joined cell's furthest atom, of Si, moved 1.86 Å; less sure, for a rearranged joined cell)", "in the same DFT with Ti₆Ge₅ ending in Ge₂, Ti at 0.5 Å, Ti₂Ge at 0.9 Å, Ti₂Ge at 1.6 Å (the cut goes through a plane of Ge₃, and leaves it partly filled, with Ge₂), which ranks 0.58 J/m² behind: contact potential +0.33 eV and work of separation 2.54 J/m², with a bare work function of 4.25 eV for Ti₆Ge₅ and Si–Ge nearest across (its joined cell's furthest atom, of Si, moved 1.20 Å)"], "bonding": "shortest distance across 2.39 Å (Si–Ge, the film's atom first); contacts within 1.17 times their covalent radii and 0.7 Å of both atoms' shortest: Si–Ge 4.3 per nm² at 2.39–2.56 Å, Si–Ti 27.2 per nm² at 2.52–3.10 Å, Ti–Ti 8.6 per nm² at 2.76–3.19 Å, Ti–Ge 2.9 per nm² at 2.77–3.06 Å", "structure": {"cell_A": [[7.916, 0.0, 0.0], [3.958, 8.813, 0.0], [0.0, 0.0, 40.32]], "symbols": "Ge Ge Ge Ti Ge Ti Ti Ti Ti Ge Ti Ge Ge Ge Ti Ge Ti Ti Ti Ti Ge Ti Ge Ge Ge Ti Ge Ti Ti Ti Ti Ge Ti Ge Ge Ge Ti Ge Ti Ti Ti Ti Ge Ti Ge Ge Ge Ti Ge Ti Ti Ti Ti Ge Ti Si Si Ti Ti Si Si Si Si Ti Ti Si Si Si Si Ti Ti Si Si Si Si Ti Ti Si Si Si Si Ti Ti Si Si Si Si Ti Ti Si Si Si Si Ti Ti Si Si Si Si Ti Ti Si Si Si Si Ti Ti Si Si Si Si Ti Ti Si Si Si Si Ti Ti Si Si Si Si Ti Ti Si Si", "substrate_atoms": 55, "positions_from_the_learned_potential_A": [[6.17, 7.28, 7.01], [7.95, 3.46, 7.02], [10.49, 8.64, 7.25], [0.94, 0.89, 7.65], [3.29, 1.93, 7.83], [5.93, 2.11, 7.9], [3.89, 6.57, 7.74], [8.06, 8.43, 8.2], [2.05, 4.03, 8.51], [4.67, 4.22, 8.48], [7.0, 5.36, 8.81], [9.52, 6.45, 9.18], [7.93, 2.73, 9.45], [5.56, 7.76, 9.51], [7.08, 0.03, 10.03], [4.73, 1.17, 10.21], [2.06, 1.29, 10.37], [3.96, 5.82, 10.32], [7.92, 7.65, 10.87], [5.84, 3.31, 10.93], [3.18, 3.43, 10.94], [8.8, 4.6, 11.35], [6.34, 5.69, 11.63], [7.91, 1.93, 11.88], [10.29, 6.96, 12.04], [4.86, 8.07, 12.38], [3.19, 0.45, 12.75], [5.87, 0.52, 12.77], [3.96, 5.0, 12.8], [7.91, 6.86, 13.35], [2.07, 2.54, 13.42], [4.74, 2.64, 13.44], [7.03, 3.84, 13.83], [9.52, 4.91, 14.12], [7.92, 1.15, 14.34], [5.53, 6.21, 14.51], [10.99, 7.29, 14.84], [8.7, 8.47, 15.17], [6.03, 8.61, 15.22], [4.01, 4.22, 15.33], [7.87, 6.06, 15.8], [5.87, 1.77, 15.87], [3.2, 1.91, 16.0], [8.78, 3.06, 16.25], [6.31, 4.16, 16.73], [7.94, 0.3, 16.77], [10.2, 5.39, 16.81], [4.77, 6.47, 17.33], [7.26, 7.79, 17.46], [9.87, 7.82, 17.59], [3.96, 3.52, 18.01], [7.94, 5.41, 18.48], [1.95, 0.89, 18.39], [4.7, 1.12, 18.59], [7.04, 2.18, 18.45], [4.78, 6.99, 33.31], [8.63, 6.39, 32.76], [6.99, 2.37, 32.43], [6.3, 5.23, 31.63], [8.71, 4.31, 30.99], [7.92, 7.21, 30.3], [6.29, 3.23, 30.0], [5.53, 6.08, 29.04], [7.91, 5.18, 28.74], [7.17, 2.18, 27.83], [5.58, 4.16, 27.51], [8.77, 4.15, 26.59], [7.14, 6.03, 26.29], [6.37, 3.09, 25.37], [4.78, 5.07, 25.05], [8.01, 5.04, 24.13], [6.43, 7.01, 23.84], [5.68, 4.09, 22.86], [7.95, 3.02, 22.71], [7.21, 5.99, 21.61], [9.54, 4.9, 21.31], [4.94, 4.97, 20.39], [7.25, 3.83, 20.39], [6.16, 7.02, 19.42], [4.78, 1.11, 33.31], [0.71, 0.52, 32.76], [3.03, 5.31, 32.43], [10.26, 8.17, 31.63], [4.75, 7.24, 30.99], [7.92, 1.33, 30.3], [10.25, 6.17, 30.0], [5.53, 0.2, 29.04], [3.95, 8.12, 28.74], [3.21, 5.12, 27.83], [9.54, 7.09, 27.51], [4.81, 7.09, 26.59], [7.14, 0.16, 26.29], [10.33, 6.03, 25.37], [8.74, 8.01, 25.05], [4.05, 7.96, 24.12], [6.42, 1.14, 23.84], [9.62, 6.95, 22.83], [4.01, 5.96, 22.53], [11.02, 8.78, 21.78], [5.59, 8.0, 21.52], [8.82, 7.83, 20.32], [2.75, 5.96, 19.24], [11.68, 8.42, 19.45], [8.74, 4.05, 33.31], [4.67, 3.46, 32.76], [6.99, 8.24, 32.43], [2.34, 2.3, 31.63], [4.75, 1.37, 30.99], [3.96, 4.27, 30.3], [2.33, 0.29, 30.0], [1.57, 3.14, 29.04], [3.95, 2.24, 28.74], [7.17, 8.05, 27.83], [1.62, 1.22, 27.51], [4.81, 1.22, 26.59], [3.18, 3.09, 26.29], [2.41, 0.15, 25.37], [8.74, 2.13, 25.05], [4.07, 2.11, 24.13], [2.46, 4.09, 23.82], [1.8, 1.17, 23.0], [7.99, 8.8, 22.66], [3.35, 3.15, 21.69], [5.6, 2.02, 21.32], [8.71, 1.78, 20.72], [3.24, 1.08, 20.6], [9.37, 3.36, 18.88]], "relaxed_positions_A": [[6.17, 7.28, 7.01], [7.95, 3.46, 7.02], [10.49, 8.64, 7.25], [0.94, 0.89, 7.65], [3.29, 1.93, 7.83], [5.93, 2.11, 7.9], [3.89, 6.57, 7.74], [8.06, 8.43, 8.2], [2.05, 4.03, 8.51], [4.67, 4.22, 8.48], [7.0, 5.36, 8.81], [9.52, 6.45, 9.18], [7.93, 2.73, 9.45], [5.56, 7.76, 9.51], [7.08, 0.03, 10.03], [4.73, 1.17, 10.21], [2.06, 1.29, 10.37], [3.96, 5.82, 10.32], [7.92, 7.65, 10.87], [5.84, 3.31, 10.93], [3.18, 3.43, 10.94], [8.8, 4.6, 11.35], [6.34, 5.69, 11.63], [7.91, 1.93, 11.88], [10.29, 6.96, 12.04], [4.86, 8.07, 12.38], [3.19, 0.45, 12.75], [5.87, 0.52, 12.77], [3.96, 5.0, 12.8], [7.91, 6.88, 13.36], [2.05, 2.55, 13.41], [4.73, 2.63, 13.45], [7.02, 3.83, 13.82], [9.51, 4.92, 14.14], [7.91, 1.16, 14.34], [5.53, 6.21, 14.51], [10.96, 7.31, 14.81], [8.68, 8.5, 15.19], [6.02, 8.61, 15.22], [4.01, 4.22, 15.36], [7.88, 6.08, 15.83], [5.87, 1.8, 15.89], [3.19, 1.9, 16.0], [8.79, 3.07, 16.27], [6.31, 4.18, 16.77], [7.93, 0.31, 16.75], [10.21, 5.41, 16.83], [4.8, 6.51, 17.31], [7.28, 7.8, 17.49], [9.89, 7.84, 17.62], [3.91, 3.54, 18.01], [7.98, 5.44, 18.52], [1.9, 0.87, 18.42], [4.66, 1.14, 18.58], [7.01, 2.18, 18.49], [4.78, 6.98, 33.4], [8.63, 6.39, 32.86], [6.99, 2.36, 32.52], [6.3, 5.23, 31.73], [8.71, 4.3, 31.09], [7.92, 7.2, 30.4], [6.29, 3.22, 30.1], [5.53, 6.07, 29.13], [7.91, 5.17, 28.83], [7.17, 2.17, 27.92], [5.58, 4.15, 27.6], [8.77, 4.15, 26.68], [7.14, 6.03, 26.39], [6.37, 3.08, 25.46], [4.78, 5.07, 25.15], [8.0, 5.04, 24.22], [6.42, 7.01, 23.89], [5.66, 4.07, 22.95], [7.93, 3.01, 22.77], [7.23, 6.0, 21.65], [9.56, 4.91, 21.35], [4.95, 4.95, 20.42], [7.28, 3.84, 20.42], [6.22, 6.98, 19.46], [4.78, 1.1, 33.4], [0.71, 0.51, 32.86], [3.03, 5.3, 32.52], [10.26, 8.17, 31.73], [4.75, 7.24, 31.09], [7.92, 1.33, 30.4], [10.25, 6.16, 30.1], [5.53, 0.19, 29.13], [3.95, 8.11, 28.83], [3.21, 5.11, 27.92], [9.54, 7.09, 27.6], [4.81, 7.08, 26.68], [7.14, 0.15, 26.39], [10.33, 6.02, 25.46], [8.74, 8.0, 25.15], [4.03, 7.95, 24.19], [6.41, 1.12, 23.93], [9.64, 6.94, 22.91], [4.02, 5.96, 22.57], [11.03, 8.81, 21.84], [5.59, 7.99, 21.54], [8.83, 7.83, 20.35], [2.77, 5.98, 19.28], [11.66, 8.4, 19.52], [8.74, 4.04, 33.4], [4.67, 3.45, 32.86], [6.99, 8.24, 32.52], [2.34, 2.29, 31.73], [4.75, 1.36, 31.09], [3.96, 4.26, 30.4], [2.33, 0.29, 30.1], [1.57, 3.13, 29.13], [3.95, 2.24, 28.83], [7.17, 8.05, 27.92], [1.62, 1.21, 27.6], [4.81, 1.21, 26.68], [3.18, 3.09, 26.39], [2.41, 0.14, 25.46], [8.74, 2.13, 25.15], [4.06, 2.11, 24.21], [2.44, 4.06, 23.89], [1.8, 1.15, 23.07], [8.0, 8.81, 22.71], [3.32, 3.12, 21.76], [5.61, 2.04, 21.35], [8.72, 1.79, 20.78], [3.23, 1.06, 20.61], [9.33, 3.35, 18.9]], "largest_force_eV_per_A": 0.022}, "notes_on_the_results": {"warnings": ["The joined cell has rearranged, moving an atom of Si in TiSi₂ by 1.9 Å, and another search could end elsewhere."]}, "run_times": ["structure search with the learned potential PET-MAD and D3 (127 atoms): 641 s on 16 vCPUs (AMD EPYC).", "r²SCAN+rVV10 relaxation of a slab in our DFT code, 7 runs (55 to 127 atoms): 57 to 323 s each on 16 vCPUs (Intel Xeon).", "r²SCAN+rVV10 single point of a slab in our DFT code, 7 runs (55 to 127 atoms): 75 to 709 s each on 16 vCPUs (Intel Xeon)."]}